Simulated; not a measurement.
{"film": "amorphous Ga–Zn oxide (Ga:Zn = 1:1)", "defect": "one added H", "method": "Plane-wave PAW DFT in VASP 6.6.1, with the potentials In_d, Ga_d_GW, Zn, O and H, at 450 eV, in a periodic amorphous cell of about 72 metal atoms, made self-consistent at the one k-point (¼, ¼, ¼). Each run begins with a rough one in PBEsol, which in a charged cell gives a BRMIX warning, as it starts from neutral atoms. Every run is a single point at a structure that r²SCAN relaxed in our DFT code, in a cell that a learned potential had quenched. A defect's structure is a minimum from a search about one site. It needn't be the lowest there, nor its charge the stable one. The cell has one defect for about 100 O, and a uniform background cancels any charge. Its O are matched to the perfect film's by the least movement, which also names any vacant site, and a distance from the defect is from the nearest of that site and its H. r²SCAN and LAK are meta-GGAs, and HSE06 is a screened hybrid. A quadrupole coupling, as NMR sees it, is C_Q = eQV_zz/h, where V_zz is the largest principal value in size of the electric field gradient at the nucleus, with the atoms at rest and no spin. η is that tensor's asymmetry, from 0 to 1, and near 1 the sign of C_Q means little. Q is 2.85783 for ²H, −25.58 for ¹⁷O, 772 for ¹¹⁵In, 107 for ⁷¹Ga and 122 for ⁶⁷Zn, in mb (Pyykkö, Mol. Phys. 116, 1328, 2018), the last good to 8%. The cores are frozen, so their polarisation is left out. The atoms described are any H, any hydroxyl's O, the nearest metal to any H on metal and, where electrons are trapped, the nearby metal or pair of metals whose spheres gain most s electrons in r²SCAN. Beside an H, those must also match the metals that hold the electrons in our DFT code. If that leaves no O or no metal, the most changed one is added, which is that within 4 Å whose 1s level the defect moves most, up or down. In, Ga and Zn count as bonded to O within 2.65, 2.35 and 2.5 Å, and to H within 2.45, 2.2 and 2.25, and H to O within 1.3.", "film's_making": "The film is modelled by 8 cubic, periodic and stoichiometric cells of 162 atoms, with no surface and no hydrogen of their own. A learned potential cooled each from a melt, at 10 K/ps from 1,900 to 700 K, at no pressure. r²SCAN relaxed the cells to zero pressure, though a cube keeps a shear stress of about 1 GPa, and aged them: it put a vacancy (neutral, and +2) or a proton at each O, or a hydride beside each metal atom, relaxed, undid that and relaxed again, and kept any form that was over 0.04 eV lower with no O–O or metal–metal bond. A wider search can still find lower ones. A sputtered or ALD film isn't made so, and its structure may differ.", "known_errors": "Against PySCF's r²SCAN with all electrons in 11 small molecules, the gradients at In, Ga and Zn were on average 10 to 12% too small with the usual potentials, and 2 to 4% with semicore ones, which free the next s and p shells. With either they were about 4% too small at O, and 3% too large at H. In four cells of amorphous InGaZnO₄, semicore potentials raised In's by 10%, Ga's by 9% and Zn's by 4%. No value here is corrected for that. In five defects' cells with the usual potentials, a cutoff of 600 eV or four k-points moved an element's in r²SCAN by under 1% on average. No larger cell was tried, and no second code has repeated a film.", "lab_check": "Against seven measured couplings of Zn, Ga and O in crystalline oxides and hydroxides, r²SCAN's median miss was 20%, which misses our bar of 15%, LAK's 20% and HSE06's 18%. r²SCAN's were 20 to 26% too small at three Ga, 43% at the one Zn, and up to 17% too large at three O. With semicore potentials, which we tried afterwards, its median miss was 18%. We found none at In or H, or in a film.", "series": "Quadrupole couplings: added H atoms in amorphous Ga–Zn oxide (Ga:Zn = 1:1)", "cell": {"name": "cell 4, site 106", "atoms_with_no_defect": "Ga36 Zn36 O90", "side_Å": 12.64, "film's_density_g/cm³": 5.17}, "charge": "−1", "hydrogen_is": "a hydroxyl", "atoms_within_4_Å_of_the_defect_or_described_below,_by_their_numbers_in_this_cell,_xyz_in_Å": "H 162: 0.00 0.00 0.00; O 118: 0.33 0.09 -0.94; O 114: 0.02 -0.06 1.58; Zn 65: 1.65 1.47 -0.29; Zn 61: 0.49 -1.80 -1.60; Ga 5: -0.99 -1.55 1.63; O 141: -0.68 -2.38 -0.01; Zn 36: -0.61 1.20 -2.37; O 120: 2.19 -1.98 -0.47; O 144: 0.44 2.80 -1.02; Ga 21: 1.29 0.52 2.69; O 106: -2.47 1.20 -1.81; O 98: 2.38 1.65 1.59; O 122: 3.17 0.88 -1.33; O 105: -2.68 -1.04 2.16; Ga 7: 3.17 -0.90 -1.59; O 83: -2.07 3.06 0.77; O 135: 2.00 -1.24 -3.03; Ga 26: -0.47 3.82 0.23; Ga 15: -1.99 -3.33 -0.81; Ga 28: 0.90 0.21 -3.98", "about_this_form": ["A wider search in r²SCAN has since found a lower form at this site and charge.", "Its H is bonded as at charge +1, and metals nearby trap the two further electrons. Except in Ga-rich films with no In, such forms nearly always lie over their site's form at +1 in HSE06, even with the Fermi level at the conduction edge."], "nuclei": [{"nucleus": "²H of atom 162", "is": "a hydroxyl's H", "neighbours_(and_how_many_O_each_metal_has)": "nearest O at 0.996 and 1.58 Å; its O has Zn at 2.00 Å (5 O), Zn at 2.03 Å (4 O), Zn at 2.04 Å (3 O)", "C_Q_MHz": {"r²SCAN": 0.202, "LAK": 0.2, "HSE06": 0.203}, "η": {"r²SCAN": 0.1, "LAK": 0.1, "HSE06": 0.1}}, {"nucleus": "¹⁷O of atom 118", "is": "a hydroxyl's O", "neighbours_(and_how_many_O_each_metal_has)": "Zn at 2.00 Å (5 O), Zn at 2.03 Å (4 O), Zn at 2.04 Å (3 O); H at 0.996 Å", "from_the_defect_Å": 1.0, "in_the_perfect_film": "Ga at 1.83 Å (4 O), Zn at 1.85 Å (4 O), Zn at 1.98 Å (5 O)", "moved_from_there_Å": 1.7, "in_the_perfect_film_in_r²SCAN": {"C_Q_MHz": 4.83, "η": 0.05}, "C_Q_MHz": {"r²SCAN": -3.88, "LAK": -4.12, "HSE06": -3.94}, "η": {"r²SCAN": 0.86, "LAK": 0.76, "HSE06": 0.87}}, {"nucleus": "⁷¹Ga of atom 28", "is": "a metal with a share of the trapped electrons", "neighbours": "O at 1.84, 1.91 and 2.04 Å; nearest metal Zn at 2.41 Å", "from_the_defect_Å": 4.08, "in_the_perfect_film": "O at 1.81, 1.83, 1.86 and 1.91 Å; nearest metal Zn at 2.87 Å", "moved_from_there_Å": 0.45, "s_electrons_gained_in_r²SCAN": 0.13, "in_the_perfect_film_in_r²SCAN": {"C_Q_MHz": 18.8, "η": 0.6}, "C_Q_MHz": {"r²SCAN": -26.2, "LAK": -27.5, "HSE06": -27.7}, "η": {"r²SCAN": 0.88, "LAK": 0.84, "HSE06": 0.86}}, {"nucleus": "⁶⁷Zn of atom 36", "is": "a metal with a share of the trapped electrons", "neighbours": "O at 1.95, 2.04 and 2.34 Å; nearest metal Ga at 2.41 Å", "from_the_defect_Å": 2.73, "in_the_perfect_film": "O at 1.85, 1.90, 2.03 and 2.12 Å; nearest metal Zn at 2.88 Å", "moved_from_there_Å": 0.47, "s_electrons_gained_in_r²SCAN": 0.07, "in_the_perfect_film_in_r²SCAN": {"C_Q_MHz": 26.3, "η": 0.65}, "C_Q_MHz": {"r²SCAN": 26.8, "LAK": 27.4, "HSE06": 27.5}, "η": {"r²SCAN": 0.91, "LAK": 0.94, "HSE06": 0.98}}], "other_atoms_within_4_Å": {"columns": "the atom (and its neighbours), its distance from the defect in Å, C_Q in MHz in the perfect film in r²SCAN, the same here in r²SCAN, LAK and HSE06, and η here in r²SCAN", "rows": ["O 114 (Ga2, was Ga2Zn) 1.58 5.74 -5.20 -4.82 -5.44 0.83", "Zn 65 (4 O) 2.23 21.2 18.6 19.0 18.8 0.65", "Zn 61 (5 O) 2.46 -14.0 12.5 13.0 12.4 0.40", "Ga 5 (4 O) 2.46 15.0 14.7 14.7 15.3 0.51", "O 141 (Ga2Zn) 2.47 4.96 4.51 4.15 4.74 0.93", "O 120 (Ga2Zn) 2.98 -4.41 -4.90 -4.60 -5.12 0.68", "O 144 (GaZn3) 3.01 2.33 3.00 2.71 3.16 0.31", "Ga 21 (4 O) 3.03 16.4 14.5 14.4 15.2 0.99", "O 106 (GaZn2) 3.29 4.96 5.38 4.96 5.56 0.67", "O 98 (GaZn3) 3.31 -2.78 -2.85 -2.69 -3.00 0.56", "O 122 (Ga2Zn) 3.55 5.82 5.44 5.09 5.62 0.41", "O 105 (GaZn3) 3.60 4.40 4.30 4.02 4.42 0.41", "Ga 7 (4 O) 3.66 11.0 17.2 17.1 17.6 0.51", "O 83 (Ga3) 3.77 6.05 6.09 5.61 6.33 0.26", "O 135 (Ga2Zn2) 3.83 -3.18 -3.33 -3.22 -3.42 0.96", "Ga 26 (4 O) 3.85 15.0 -14.1 -14.2 -14.8 0.83", "Ga 15 (4 O) 3.97 -18.6 -16.5 -16.6 -17.4 0.93"]}, "run_times": ["r²SCAN ground state, with core levels and field gradients, in VASP, 2 runs (162 to 163 atoms): 352 to 499 s each on 16 vCPUs (AMD EPYC).", "LAK ground state, with core levels and field gradients, in VASP (163 atoms): 694 s on 16 vCPUs (AMD EPYC).", "HSE06 ground state, with core levels and field gradients, in VASP (163 atoms): 2,956 s on 16 vCPUs (Intel Xeon)."]}